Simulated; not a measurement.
{"material": "amorphous SiO₂/largely crystalline HfO₂ with an oxide layer of 50% Gd and 50% Sm, at 3.6×10¹⁴ cations/cm²", "family": "thinner and thicker dipole layers between amorphous silica and largely crystalline hafnia", "design": {"dopant": "Sm", "codopant": "Gd", "share": 50, "cations": 4}, "added_cations_1e14_per_cm2": {"Gd": 1.81, "Sm": 1.81}, "method": "Learned potentials made this structure. NEP89 quenched the two films, and PET-MAD relaxed them, and then, with every mass set to 25 u, melted the middle of the stack at 5000 K, held it at 3200 K for 4.5 ps, cooled it to 1400 K in 9 ps and then to 100 K, and relaxed it. r²SCAN in VASP at 420 eV (PAW, Γ point, dipole correction) then relaxed it for up to 12 steps, towards 0.12 eV/Å. Atoms tagged 0 stayed where the potentials put them, and those tagged 2 moved as one body. A threshold shift is the vacuum step of a blank, which is the same stack with a layer of HfO₂, less this stack's. The learned potential is poor for open 4f shells, so it melted Y in place of Gd, and only the DFT relaxation tells the two apart. There Gd is trivalent, with its 4f electrons held in the core, so their levels are left out of the gap. The learned potential is poor for open 4f shells, so it melted Y in place of Sm, and only the DFT relaxation tells the two apart. There Sm is trivalent, with its 4f electrons held in the core, so their levels are left out of the gap. Our DFT code has no PAW file of Eu, Gd or Yb with 4f in the core, so VASP calculated these cells. The undoped ones are our DFT code's. The blank's layer has as many cations as this one. What HSE06 adds to the blank is taken from a blank with eight. No cell was tested for whether bonds still join the silica to the hafnia.", "check_against_measurements": "At this dose the method failed its check. With La, Al and Y, mean shifts from the blank were 0.165 V off, where predicting no shift gives 0.166, though the three came out in the measured order. From the stack with no layer, which wasn't the check's zero, they were 0.05 V off. The measured values were interpolated or scaled from other doses, and the other elements and quantities are unchecked at this one. Measured with Gd alone, in other stacks: about −0.35 V from a cap of unknown dose, though +0.11 V without the gate's silicon overlayer (Caraveo-Frescas et al., Applied Physics Letters, 2012). No measured shift was compared for Sm.", "limits": "There is no silicon channel, gate metal or fixed charge, and the layer was put at the interface by hand. The potentials have no explicit long-range electrostatics. PET-MAD's energies favour large dipoles more than r²SCAN's do, so it probably exaggerates differences between layers. The slab's free faces can set its gap. The melt's height is fixed by an assumed volume for each oxide, which the added thickness mostly repeats.", "note": "This is one small glass. Its step scatters from glass to glass by 0.6 to 1.2 V, depending on the layer, so only the mean of many is a prediction. A state's shares are of its weight inside VASP's PAW spheres, and another division would give other shares.", "caution": "Some of these results are doubtful; see the notes after them.", "zero_of_the_shifts": "The blank only adds HfO₂ to HfO₂, which should shift nothing, yet its vacuum step lies 0.21 ± 0.05 V from that of the stack with no layer, for an unknown cause. So the zero of these shifts is unsure by about that much, and those from the blank were mostly more negative than the measured ones.", "threshold_shift_of_all_cells_V": {"mean": -0.301, "standard_error": 0.076, "cells": 128, "mean_from_the_stack_with_no_layer": -0.088}, "r2SCAN": {"vacuum_step_hafnia_less_silica_eV": 0.593, "slab_gap_eV": 3.512, "highest_filled_state_shares": {"Si": 0.0, "O": 0.92, "Hf": 0.06, "Gd": 0.01, "Sm": 0.01}, "lowest_empty_state_shares": {"Si": 0.44, "O": 0.52, "Hf": 0.0, "Gd": 0.01, "Sm": 0.03}, "threshold_shift_V": -2.033, "largest_force_left_eV_per_angstrom": 0.732, "dopants": {"Gd": {"effective_coordination_number": 5.39, "oxygen_bond_angstrom": 2.266, "share_of_its_oxygens_on_Si": 0.09, "share_of_its_oxygens_on_Hf": 0.73}, "Sm": {"effective_coordination_number": 4.11, "oxygen_bond_angstrom": 2.255, "share_of_its_oxygens_on_Si": 0.0, "share_of_its_oxygens_on_Hf": 0.67}}, "Si_O_Si_bridges": 47, "oxygens_on_one_Si": 2, "O_O_bonds": 0}, "structure_from_the_learned_potentials": {"cell_angstrom": [10.5, 10.5, 28.0], "elements": "Si Si Si O O Si O Si O O O O O Si O Si O Si O O O Si O O Si O O O O O Si Si Si O Si Si O Si O O O O Si O Si O O O O O Si Si O O O Si Si O O O Si O O Si O O O O O O O O O O Hf O Hf Hf Hf O O Hf O O O O O O Hf Hf O Hf Hf O O Hf Hf O O Hf Hf Hf O O O Hf O Hf O Hf Hf O O O O O Hf O O Hf O O O O O O O O O O Hf O O O O O Hf O O Hf O O O Hf O O Gd O O O O Gd Sm Sm", "tags": "0111111110000101010111011111001000110011111001111100000000010000100101112111222211211221122121221212212121112212111211221111212112112221212222211111111111", "positions_angstrom": [[6.223, 4.49, 6.515], [6.43, 4.285, 9.609], [8.553, 2.369, 10.44], [4.358, 3.021, 12.366], [8.794, 6.941, 12.877], [1.462, 5.603, 10.663], [0.858, 5.099, 9.267], [10.293, 7.302, 12.312], [0.416, 5.82, 11.934], [4.187, 0.811, 5.864], [7.568, 8.087, 5.966], [6.368, 3.982, 8.043], [7.666, 4.291, 5.767], [4.919, 7.133, 12.053], [9.73, 7.758, 7.447], [4.635, 1.451, 12.004], [4.166, 2.169, 8.058], [7.415, 0.331, 12.067], [9.373, 4.705, 7.701], [8.656, 1.344, 11.726], [3.584, 0.542, 12.801], [3.082, 9.488, 12.656], [4.89, 8.663, 6.319], [0.422, 8.078, 13.509], [7.582, 7.934, 12.438], [7.596, 7.927, 10.825], [5.215, 6.981, 10.472], [6.873, 10.37, 10.633], [3.679, 10.112, 8.158], [10.27, 10.38, 7.175], [7.486, 0.138, 9.159], [9.988, 9.17, 8.188], [6.169, 7.696, 6.775], [6.127, 0.39, 8.34], [6.658, 7.133, 9.792], [4.03, 4.398, 11.55], [9.416, 6.224, 5.417], [9.2, 7.764, 5.912], [9.799, 3.325, 10.112], [2.481, 4.445, 11.13], [4.293, 8.595, 12.073], [10.325, 8.174, 10.944], [1.312, 8.523, 10.327], [8.571, 9.499, 8.866], [10.389, 3.931, 8.714], [7.284, 5.653, 9.706], [8.367, 1.489, 9.102], [7.18, 3.22, 10.585], [2.106, 7.081, 10.365], [7.784, 9.492, 12.916], [9.216, 4.729, 6.071], [3.746, 9.859, 6.538], [6.428, 7.874, 8.398], [5.076, 3.48, 5.909], [2.205, 9.547, 5.997], [0.645, 10.102, 5.841], [0.906, 2.618, 6.172], [0.977, 9.071, 8.809], [0.717, 1.18, 5.369], [4.94, 4.37, 10.221], [3.995, 2.358, 6.438], [5.842, 6.102, 6.476], [2.51, 2.918, 6.046], [4.596, 0.791, 8.821], [4.506, 1.108, 10.416], [0.59, 2.769, 7.792], [10.373, 3.712, 5.495], [2.02, 9.528, 11.378], [10.183, 8.895, 5.146], [6.248, 7.238, 12.988], [6.156, 1.21, 12.698], [4.236, 5.72, 12.484], [9.738, 4.686, 21.032], [10.341, 8.407, 16.855], [7.751, 4.96, 17.385], [4.497, 3.345, 19.061], [0.989, 0.55, 21.325], [6.238, 8.459, 22.422], [2.734, 3.212, 22.424], [6.238, 9.933, 21.032], [6.111, 6.156, 17.262], [9.749, 2.153, 18.812], [6.238, 1.96, 20.839], [1.006, 0.869, 19.246], [6.032, 8.89, 17.078], [4.486, 1.916, 22.797], [0.988, 1.921, 22.797], [4.51, 0.812, 19.205], [6.196, 2.182, 18.658], [9.738, 3.214, 22.424], [2.739, 9.936, 21.038], [9.824, 7.351, 18.604], [6.235, 3.211, 22.423], [9.896, 0.896, 17.263], [0.988, 7.169, 22.797], [9.741, 8.463, 22.426], [4.422, 10.046, 17.58], [2.738, 1.963, 20.838], [8.136, 8.516, 18.58], [4.488, 0.549, 21.323], [4.486, 5.797, 21.317], [1.034, 10.087, 17.559], [6.241, 7.209, 20.835], [4.472, 6.077, 19.246], [7.984, 1.916, 22.795], [1.342, 8.195, 15.276], [7.855, 4.729, 15.386], [2.689, 2.281, 18.695], [7.989, 7.166, 22.79], [0.987, 5.802, 21.321], [6.286, 7.575, 18.69], [0.984, 4.363, 22.85], [0.281, 3.548, 15.856], [0.845, 3.355, 18.614], [6.075, 3.587, 17.011], [4.486, 4.357, 22.845], [1.204, 4.916, 17.121], [1.073, 6.05, 19.044], [9.744, 1.965, 20.84], [2.739, 8.461, 22.424], [4.436, 8.621, 19.015], [8.114, 3.31, 18.499], [1.011, 8.622, 19.042], [7.902, 0.859, 19.134], [7.986, 4.358, 22.846], [7.922, 6.083, 19.181], [9.74, 9.935, 21.037], [1.015, 6.161, 15.408], [2.882, 3.638, 17.124], [6.237, 4.683, 21.032], [2.726, 7.451, 18.732], [0.888, 10.233, 15.445], [4.489, 7.164, 22.79], [2.737, 7.212, 20.837], [9.749, 7.215, 20.838], [2.823, 8.847, 14.075], [7.987, 5.798, 21.319], [9.657, 5.726, 17.27], [2.735, 4.685, 21.035], [7.988, 0.547, 21.324], [4.49, 9.606, 22.849], [7.986, 9.607, 22.849], [0.99, 9.611, 22.854], [4.487, 4.816, 17.652], [2.688, 8.786, 17.015], [2.949, 6.136, 17.194], [9.788, 4.95, 14.512], [5.933, 0.941, 17.109], [8.125, 1.017, 15.298], [9.077, 3.049, 13.78], [2.735, 0.826, 17.316], [7.828, 10.205, 17.115], [7.157, 2.754, 14.693], [10.223, 1.562, 15.084]]}, "structure_after_r2SCAN": {"cell_angstrom": [10.5, 10.5, 28.0], "elements": "Si Si Si O O Si O Si O O O O O Si O Si O Si O O O Si O O Si O O O O O Si Si Si O Si Si O Si O O O O Si O Si O O O O O Si Si O O O Si Si O O O Si O O Si O O O O O O O O O O Hf O Hf Hf Hf O O Hf O O O O O O Hf Hf O Hf Hf O O Hf Hf O O Hf Hf Hf O O O Hf O Hf O Hf Hf O O O O O Hf O O Hf O O O O O O O O O O Hf O O O O O Hf O O Hf O O O Hf O O Gd O O O O Gd Sm Sm", "tags": "0111111110000101010111011111001000110011111001111100000000010000100101112111222211211221122121221212212121112212111211221111212112112221212222211111111111", "positions_angstrom": [[6.223, 4.49, 6.515], [6.349, 4.289, 9.613], [8.532, 2.422, 10.444], [4.272, 2.946, 12.376], [8.75, 7.08, 12.872], [1.43, 5.622, 10.654], [0.941, 5.035, 9.236], [10.267, 7.312, 12.261], [0.285, 5.821, 11.811], [4.187, 0.811, 5.864], [7.568, 8.087, 5.966], [6.368, 3.982, 8.043], [7.666, 4.291, 5.767], [4.838, 7.107, 12.222], [9.73, 7.758, 7.447], [4.588, 1.379, 11.978], [4.166, 2.169, 8.058], [7.408, 0.453, 12.083], [9.373, 4.705, 7.701], [8.673, 1.448, 11.765], [3.633, 0.391, 12.755], [2.811, 9.46, 12.847], [4.89, 8.663, 6.319], [0.53, 8.169, 13.324], [7.547, 8.082, 12.438], [7.511, 7.995, 10.833], [5.079, 7.192, 10.606], [6.908, 10.448, 10.644], [3.679, 10.112, 8.158], [10.27, 10.38, 7.175], [7.504, 0.162, 9.159], [9.988, 9.17, 8.188], [6.169, 7.696, 6.775], [6.127, 0.39, 8.34], [6.514, 7.21, 9.856], [4.021, 4.348, 11.577], [9.416, 6.224, 5.417], [9.2, 7.764, 5.912], [9.78, 3.37, 10.116], [2.471, 4.546, 11.26], [3.773, 8.182, 12.567], [10.255, 8.173, 10.868], [1.273, 8.536, 10.34], [8.571, 9.499, 8.866], [10.389, 3.931, 8.714], [7.084, 5.708, 9.798], [8.39, 1.514, 9.11], [7.138, 3.233, 10.549], [2.062, 7.094, 10.339], [7.826, 9.622, 12.909], [9.216, 4.729, 6.071], [3.746, 9.859, 6.538], [6.428, 7.874, 8.398], [5.076, 3.48, 5.909], [2.205, 9.547, 5.997], [0.645, 10.102, 5.841], [0.906, 2.618, 6.172], [0.977, 9.071, 8.809], [0.717, 1.18, 5.369], [4.842, 4.318, 10.187], [3.995, 2.358, 6.438], [5.842, 6.102, 6.476], [2.51, 2.918, 6.046], [4.596, 0.791, 8.821], [4.48, 1.096, 10.39], [0.59, 2.769, 7.792], [10.373, 3.712, 5.495], [1.97, 9.542, 11.398], [10.183, 8.895, 5.146], [6.192, 7.479, 13.05], [6.099, 1.242, 12.635], [4.51, 5.545, 12.565], [8.893, 5.106, 20.982], [9.61, 8.704, 16.834], [6.875, 5.354, 17.386], [3.64, 3.738, 19.042], [0.144, 0.972, 21.275], [5.392, 8.88, 22.372], [1.888, 3.633, 22.374], [5.392, 10.354, 20.983], [5.244, 6.557, 17.246], [8.935, 2.529, 18.76], [5.392, 2.381, 20.79], [0.163, 1.254, 19.196], [5.184, 9.282, 17.064], [3.64, 2.337, 22.747], [0.142, 2.342, 22.747], [3.672, 1.221, 19.148], [5.351, 2.582, 18.629], [8.892, 3.635, 22.375], [1.894, 10.356, 20.989], [8.992, 7.722, 18.552], [5.389, 3.632, 22.374], [9.099, 1.274, 17.19], [0.142, 7.59, 22.748], [8.895, 8.884, 22.376], [3.593, 10.448, 17.543], [1.893, 2.384, 20.789], [7.315, 8.877, 18.508], [3.642, 0.97, 21.274], [3.64, 6.218, 21.268], [0.193, 10.441, 17.526], [5.395, 7.63, 20.785], [3.617, 6.495, 19.216], [7.138, 2.337, 22.746], [0.751, 8.523, 15.313], [6.938, 5.11, 15.39], [1.851, 2.661, 18.662], [7.143, 7.587, 22.741], [0.142, 6.223, 21.272], [5.44, 7.976, 18.654], [0.138, 4.784, 22.801], [-0.538, 3.874, 15.887], [0.016, 3.74, 18.61], [5.213, 3.995, 17.047], [3.641, 4.778, 22.796], [0.375, 5.301, 17.127], [0.224, 6.452, 19.001], [8.898, 2.386, 20.791], [1.893, 8.882, 22.374], [3.593, 9.03, 18.976], [7.311, 3.661, 18.392], [0.172, 9.025, 19.026], [7.072, 1.261, 19.089], [7.14, 4.779, 22.797], [7.073, 6.47, 19.14], [8.895, 10.356, 20.988], [0.209, 6.529, 15.426], [2.04, 4.037, 17.115], [5.391, 5.104, 20.982], [1.892, 7.855, 18.727], [0.102, 10.447, 15.363], [3.644, 7.585, 22.741], [1.891, 7.633, 20.788], [8.903, 7.636, 20.788], [2.404, 9.344, 14.367], [7.141, 6.218, 21.27], [8.796, 6.066, 17.209], [1.889, 5.106, 20.986], [7.142, 0.968, 21.274], [3.644, 10.027, 22.799], [7.141, 10.028, 22.8], [0.144, 10.032, 22.804], [3.636, 5.214, 17.654], [1.874, 9.172, 17.033], [2.104, 6.551, 17.172], [8.928, 5.325, 14.631], [5.095, 1.358, 17.052], [7.336, 1.294, 15.143], [8.206, 3.456, 13.696], [1.879, 1.205, 17.274], [7.002, 10.609, 17.078], [6.264, 3.1, 14.654], [9.466, 1.886, 14.941]]}, "notes_on_the_results": {"known_limit": "Where our DFT code holds a lanthanide's 4f shell in the core, it uses pslibrary's PAW files with an added f projector. That projector was set by agreement with VASP, so a repeat in VASP isn't wholly independent. "}, "run_times": ["melt and quench of 2 cells with the learned potential PET-MAD, 64 runs (154 atoms): 2,703 to 4,880 s each on 4 vCPUs (AMD EPYC).", "r²SCAN relaxation in VASP, 128 runs (154 atoms): 825 to 3,685 s each on 16 vCPUs (AMD EPYC, Intel Xeon).", "HSE06 single point in VASP, 4 runs (154 atoms): 1,452 to 1,565 s each on 16 vCPUs (AMD EPYC)."]}